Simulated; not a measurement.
{"property": "core-level binding energies and their shifts (XPS)", "surface": "α-cristobalite SiO₂(101) with 2.4 OSiMe₃ and 2.4 OH per nm²", "species": "BH3 (borane), adsorbed whole. Its B is bonded to 1 O of the surface.", "structure_from": "r²SCAN+rVV10 in our DFT code relaxed it, after a search with a learned potential. It's the lowest structure found in which the adsorbate stays whole, but the search also met a lower product of a reaction. In that functional it lies at -0.82 eV from the clean slab and the free adsorbate.", "series": ["Core levels after adsorption of compounds of B on α-cristobalite SiO₂(101) with 2.4 OSiMe₃ and 2.4 OH per nm², changing the ligands", "Core levels after adsorption of the compounds MH3 on α-cristobalite SiO₂(101) with 2.4 OSiMe₃ and 2.4 OH per nm², changing the central atom M", "Core levels after adsorption of BH3 on the metals, nitrides and oxides that meet in selective deposition, changing the surface"], "slab": "The slab was cut from the bulk crystal, with two sheets of tetrahedra. Its lowest layers are held at the bulk's places, and their cut bonds are capped with H. Its top was annealed with the learned potential PET-MAD-S 1.6, and r²SCAN+rVV10 then chose among several forms. SiMe₃ took the place of H in half of the silanols. Here its cell has 64 O, 36 Si, 51 H, 12 C and B in all, on 1.63 nm², which makes 0.61 of the added species per nm². The groups are crowded, and this is one of several ways to place them.", "definition": "A binding energy is the energy that takes one electron out of that atom's core shell, with the other electrons relaxed and the nuclei held, as in the main line of an X-ray photoelectron spectrum (XPS). It counts from the clean face's vacuum level, with the substrate's own lines held where they are on the clean face, as spectra are aligned in practice. A measured spectrum counts from the sample's Fermi level, and so lies several eV lower, so it's the distances between the lines here, the substrate's included, that compare with one. A shift is this line less the other, so that a positive one is a higher binding energy. Its initial-state part is the change in the depth of the shell's Kohn–Sham level without a hole, and its final-state part is the rest, which is negative where the hole is better screened. Satellites, multiplets and vibrations are left out.", "method": "Plane-wave PAW DFT in VASP 6.6.1, in r²SCAN, HSE06 and PBEsol, all on that one structure, with a cutoff of 450 eV, real-space projectors, Gaussian smearing of 0.05 eV, the Γ point, and the Coulomb kernel cut off across the vacuum. The PAW files are O, Si_GW, H, C and B. Each energy is the difference of two self-consistent total energies, with and without the hole (ΔSCF). The hole is spherical and has no spin, and the rest of the core is frozen. The runs have no spin. The electron leaves the slab. Our own classical correction turns the thin slab, with a hole in every cell, into a thick solid with one hole. It treats the hole as a charge in a layered dielectric (after Komsa and Pasquarello, Phys. Rev. Lett. 110, 095505, 2013), whose permittivity is the slab's own answer to a field in r²SCAN. With a hole the bands' fillings are held, with few or no empty bands, so VASP's warnings of too few bands and of their order are expected. The energy is minimised until a step gains under 3 meV, or for at most 16 steps (twice, if those still gain over 30), in PBEsol from the ground state's orbitals, and then in each other functional from the last one's. That aims at the state which grows out of the ground state, though where the hole pulls an empty level down, electrons can drift into it. Charges are Bader's, from critic2, and count the hole's own. They're only a rough guide to a shift, since a hole makes its atom's basin swell, and the border between two atoms of one element moves easily. So a species' gain of Bader electrons overstates what the hole draws from the slab, most of all where its atom is bonded to the surface. A bond here is a distance within about 0.4 Å of the sum of two covalent radii.", "scale": "The calculation gives only differences, so each functional is made to match one measured line of each element, which no shift depends on: B 1s at 199.98 eV in BCl3 gas (as given by Beach, 1985); O 1s at 539.9 eV in H2O gas (as given by Ozaki et al., 2016); Si 2p3/2 at 107.1 eV in SiH4 gas (our estimate from the 107.3 eV that Ozaki et al., 2016 give for Si 2p, which we take for the doublet's centre).", "known_errors": "Our lab check was on OH, water and small molecules on oxides, half of them on TiO₂. r²SCAN missed 14 measured shifts between two lines of one element in one sample by 0.30 eV on average, or 11% of their mean size (HSE06 by 0.31 eV and PBEsol by 0.29 eV), and by 1.1 at most, and had the right sign in 14 of the 14 of 0.2 eV or more. It missed 4 distances between lines of unlike elements by 0.34 eV on average, or 0.16% (HSE06 by 0.26 eV and PBEsol by 0.53 eV), and by 0.5 at most. That met our own marks. It had no case like this one, with such a species on this sort of substrate, so these values' errors may be larger. On the molecules by which we chose the PAW files, r²SCAN's shifts differed on average from those of all-electron PySCF, whose whole core relaxes, by 0.10 eV for B (3%; 5 molecules; 0.12 eV in the final-state part alone), 0.03 eV for O (2%; 8 molecules; 0.05 eV in the final-state part alone) and 0.18 eV for Si (7%; 6 molecules; 0.11 eV in the final-state part alone). In tests on a few insulators and semiconductors, a line moved by 0.03 eV on average and 0.16 at most with the holes twice as far apart, at the same coverage (21 holes, in PBEsol); by 0.03 eV on average and 0.10 at most with a thicker slab (9 holes, in PBEsol); by 0.01 eV on average and 0.08 at most with a finer k-mesh (15 holes, in PBEsol); by 0.03 eV on average and 0.13 at most with a cutoff of 600 eV and exact projectors (9 holes, in r²SCAN). Between our thin slabs of one compound, the distance of the substrate's own lines from each other varies by up to about 0.4 eV (0.7 in SrTiO₃). No shift of a surface species from a free molecule was checked against measurements, and such a one also has the error of the face's vacuum level. The lines are for this coverage, and include the field of the species in the other cells. In three PBEsol tests outside metals, a quarter of the coverage moved a line by 0.14 to 0.37 eV, or 14 to 27% of the species' change to the vacuum level. A line also depends on its structure: bonds 0.02 Å shorter moved one molecule's Hf 4f by 0.22 eV.", "substrate": {"about": "Its own lines are of a hole on one atom near the clean slab's middle, which is only 7 Å under its outermost atoms, moved by their initial-state shifts to the mean of that element's atoms there.", "binding_energy_eV": {"Si 2p3/2": {"r²SCAN": 107.84, "HSE06": 107.87, "PBEsol": 107.58}, "O 1s": {"r²SCAN": 537.27, "HSE06": 537.23, "PBEsol": 537.22}}, "electronic_permittivity_in_the_slab's_middle_in_r²SCAN": 2.2, "change_of_the_vacuum_level_from_the_clean_face's_in_r²SCAN_eV": 0.26}, "lines": [{"line": "B 1s", "atom": "B1", "which_is": "B in BH3, bonded to 3 H, and to O of the surface", "atoms_like_it_with_itself": 1, "bond_lengths_ang": {"H": [1.2, 1.2, 1.21], "surface O": [1.68]}, "height_over_the_clean_face's_outermost_heavy_atom_ang": -2.1, "binding_energy_eV": {"r²SCAN": 194.01, "HSE06": 193.86, "PBEsol": 194.17}, "shifts": [{"from": "free BH3's B bonded to 3 H", "eV": {"r²SCAN": -3.83, "HSE06": -3.82, "PBEsol": -4.02}, "initial-state_part_in_r²SCAN_eV": -1.61, "final-state_part_in_r²SCAN_eV": -2.22}], "in_r²SCAN": {"bader_charge_without_and_with_the_hole_e": [1.88, 0.22], "species'_gain_of_bader_electrons_with_the_hole": 0.33, "correction_for_the_hole's_images_already_included_eV": 2.13}}, {"line": "O 1s", "atom": "O2", "which_is": "surface O bonded to H and Si, and to B of the species", "atoms_like_it_with_itself": 1, "bond_lengths_ang": {"H": [0.97], "Si": [1.68], "species B": [1.68]}, "height_over_the_clean_face's_outermost_heavy_atom_ang": -3.3, "binding_energy_eV": {"r²SCAN": 539.27, "HSE06": 539.25, "PBEsol": 539.23}, "shifts": [{"from": "the substrate's own line", "eV": {"r²SCAN": 2.0, "HSE06": 2.02, "PBEsol": 2.01}, "initial-state_part_in_r²SCAN_eV": 1.72, "final-state_part_in_r²SCAN_eV": 0.28}], "in_r²SCAN": {"bader_charge_without_and_with_the_hole_e": [-1.49, null], "correction_for_the_hole's_images_already_included_eV": 2.08}}], "agreement_of_the_functionals": {"shifts_whose_sign_they_agree_on": 2, "shifts_whose_sign_they_disagree_on": 0, "their_mean_span": "0.10 eV, or 4% of the shifts' mean size"}, "clean_face's_top_atoms'_binding_energies_in_r²SCAN_eV": ["O bonded to H and Si, 3.3 Å deep: 537.76", "O bonded to 2 Si, 2.7 Å deep: 536.72"], "structure": {"about": "In Å, with z along the outward normal. The atoms with lines are numbered, and the rest of the species and the slab's nearest atoms follow.", "cell_ang": [[12.857, 0.0, 0.0], [-2.052, 12.692, 0.0], [0.0, 0.0, 23.0]], "atoms": ["B1 0.00 0.00 0.00", "O2 -0.72 0.93 -1.20", "H -0.24 0.63 1.00", "H 1.17 -0.02 -0.29", "H -0.55 -1.06 -0.09", "H -0.83 1.85 -0.95", "Si -0.90 0.44 -2.80", "H 2.00 -1.46 -0.98", "H -2.62 -1.68 -0.50", "H 1.61 1.82 2.02", "H -0.30 -3.33 0.78", "H -0.95 2.97 1.73", "O -0.06 -0.92 -2.87", "O 2.86 1.95 -0.62", "O -0.27 1.58 -3.74", "O -2.44 0.17 -3.15", "H 3.87 -0.22 -0.05", "O 2.60 -2.18 -1.23", "C -3.27 -2.10 0.27", "H -3.20 -1.43 1.13", "H 3.43 -0.95 1.49", "C -1.04 -3.71 1.49", "H -1.08 -2.99 2.32", "O -1.12 -3.29 -2.30", "C 4.27 -0.57 0.90", "Si 3.00 2.24 -2.19", "H 0.54 3.88 1.90", "C 2.61 2.20 2.21", "C -0.54 3.96 1.95"]}, "run_times": ["the ground state of a slab in VASP, in PBEsol and then r²SCAN and then HSE06, with its answer to a field (164 atoms): 1,922 s on 16 vCPUs (AMD EPYC).", "a core hole of a slab in VASP, in PBEsol and then r²SCAN and then HSE06, 2 runs (164 atoms): 1,189 to 1,487 s each on 16 vCPUs (AMD EPYC)."]}